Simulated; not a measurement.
{"property": "formation energy and charge levels of a defect in a 2D semiconductor or insulator", "host": "monolayer MoTe₂ (2H)", "formula": "MoTe2", "defect": "the atoms of CF on a site of Te", "symbol": "CF_Te", "series": ["Groups on a site of Te, in monolayer MoTe₂, with what is put in changing", "Monolayers with CF on the site of an anion, with the host changing"], "method": "Plane-wave PAW DFT in our DFT code, on a free-standing monolayer that repeats only in its plane, with no symmetry and no vibrations. r²SCAN+rVV10 made 89 rough relaxations in a cell of 36 sites at one k-point, from different sites, remade bonds, random moves and net spins, and from the lowest neutral shapes among 120 relaxations in a learned potential. The search had no starts from the learned potential PET-MAD. In 3,051 other cases its starts gave a neutral form over 0.1 eV (4% of a typical gap) below the other first starts' in 1.0%, and such a form of another defect in 2.4%. That test covered only neutral states. r²SCAN+rVV10 relaxed the lowest few at each charge in the main cell of 108 sites at Γ, and HSE06, which has no dispersion here, relaxed the lowest few of those, and each charge's shape at the next. r²SCAN+rVV10 also tried HSE06's lowest. rev-vdW-DF2 relaxed only r²SCAN+rVV10's lowest, or failing that HSE06's. Each of these three functionals has its own lattice, which is held. Forces were brought under 0.025 eV/Å. The charges from −2 to +2 were tried. The screened hybrid is a single point on HSE06's structure. It is r²SCAN with a share of exact exchange that follows the sheet's calculated screening, from 5% at short range to 100% at long range. Spin–orbit coupling is only in the values that name it, which are single points with any moment along the normal. Each listed charge's lowest state in the main cell was tested by our DFT code's search for lower electronic states. A charged cell is corrected to a lone defect by our own form of the dielectric-slab correction (after Komsa and others, Phys. Rev. X 4, 031044), with r²SCAN+rVV10's static polarisabilities and the far atoms' potentials.", "lab_check_and_known_error": "This kind missed its lab check for levels, sites and ionisation energies, and passed it for the type of doping. The levels were measured by tunnelling in Mo and W dichalcogenides on substrates, while these sheets are free, and are themselves uncertain by 0.1 to 0.35 eV. With spin–orbit shifts added, HSE06's one-electron levels missed 21 measured depths by 0.30 eV on average (14% of the gap, against a mark of 10%), mostly by being shallower, and ordered 87% of clearly different pairs rightly. Its charge transition levels missed 12 by 0.29 eV (15%), the screened hybrid's by 0.27 (14%), and both ordered only 55% rightly. HSE06 had the measured type of doping in 24 of 26 cases, and the site, shape or spin in 10 of 14, some of them measured on thicker crystals, and two hosts' ionisation energies missed by 3% on average. Before doubtful measurements were set aside those were 25 of 29, 10 of 15 and, for three hosts, 6%. No formation energy was checked against a measurement. In r²SCAN+rVV10, and mostly in Mo and W dichalcogenides, a cell about twice as large moved formation energies and levels by 0.02 eV on average (under 1% of the mean energy or gap), though a shallow carrier's can move by 0.2. In that functional VASP repeated 49 formation energies to 0.02 eV on average (0.7% of their mean size), and 99 levels to under 0.01 eV (0.3% of the gap). In 59 cases from across this kind, a search with three times the starts found an HSE06 state that was over 0.1 eV lower (4% of a typical gap) at 10 of 195 charges, by up to 0.85 eV, though at none in a Mo or W dichalcogenide.", "definitions": "A defect counts as named while its guests stay near their sites and no other atom leaves its own by most of a bond. Other defects of the same atoms, such as swaps, weren't searched in full. Charge transition levels are thermodynamic, between the lowest shapes and spins found at each charge, and include the weakly screened energy of charging a sheet in vacuum. Of the band gaps, only the screened hybrid's and G₀W₀'s have that energy too, so a level just beyond another method's edge (a negative depth) can be inside a free sheet's gap. The screened hybrid's depths can be a few tenths of an eV too large, as its gap is mostly wider than G₀W₀'s and lacks spin–orbit coupling. A substrate or a dielectric would narrow the gap, and make donors and acceptors shallower. A carrier spreads over the cell if its mean weight on the outer half of the atoms is over 60% of that on all. A charge that is only such a carrier isn't counted, and a method that doesn't hold a charge has no value for its levels. A defect that is positive at mid-gap acts as a donor, and one that is negative as an acceptor, while a neutral one may still be a deep trap. There two charges are given where a level lies within 0.1 eV, and a neutral defect's spread carrier counts as given up. The screening length is 2π times the in-plane polarisability. One-electron levels are Kohn–Sham eigenvalues above that method's valence band, aligned by the far atoms with no charge correction. They're among the ten bands on either side of the last filled one, less those that spread over the cell. Without spin or spin–orbit coupling each holds two electrons. HSE06's solid reservoirs have r²SCAN+rVV10's cells, which are scaled to its own minimum unless they hold layers, chains or molecules. In a limit that is rich in one of the host's elements, the monolayer sets the other's, and no further compound is considered. A method in which the monolayer is unstable against its elements has no such limits. Heights count from the bent sheet, and nearest atoms are in Å from the defect's middle, with z along the normal. Moments are Hirshfeld's. A small v is a vacancy.", "notes": ["At the charge +2, r²SCAN+rVV10 didn't hold a further hole at the defect.", "In r²SCAN+rVV10 the level to the charge -2 lies well inside the conduction band, and isn't listed.", "In the screened hybrid the charge +1 is stable over less than 0.15 eV, which is within the method's error."], "host_values": {"lattice_constants_Å": {"HSE06": [3.512], "r²SCAN+rVV10": [3.54], "rev-vdW-DF2": [3.538]}, "bonds_in_HSE06_Å": {"Mo–Te": [2.7]}, "band_gap_eV": {"HSE06": 1.57, "screened hybrid": 1.9, "r²SCAN+rVV10": 1.17, "rev-vdW-DF2": 1.11, "r²SCAN+rVV10 with spin–orbit coupling": 1.04, "G₀W₀ from r²SCAN, on HSE06's structure": 1.67}, "valence_band_from_the_vacuum_eV": {"HSE06": -5.22, "screened hybrid": -5.4, "r²SCAN+rVV10": -5.08, "rev-vdW-DF2": -5.08, "r²SCAN+rVV10 with spin–orbit coupling": -4.95}, "static_screening_length_in_r²SCAN+rVV10_Å": 67.6, "carriers_trapped_by_the_perfect_sheet": {"about": "In the same cells and methods, the sheet with no defect was searched for a pair of holes or of electrons that traps itself, from joined atoms and broken bonds, and in HSE06 for a single carrier, from a few distortions. A positive depth means that they are lower trapped than in the band, and a negative one that the state is metastable. No barrier to trapping was calculated, and none of this was checked against a measurement.", "states": [{"carriers": "an electron", "structure_in_HSE06": "No bond is made or broken. The largest moment is 0.78 μB, on Mo.", "transition": "(0/-1)", "below_the_conduction_band_eV": {"HSE06": -0.06, "screened hybrid": 0.02}}, {"carriers": "two electrons", "structure_in_HSE06": "No bond is made or broken. The largest moment is 0.80 μB, on Mo.", "transition": "(0/-2)", "below_the_conduction_band_eV": {"HSE06": -0.33, "screened hybrid": -0.24}}]}, "formation_energy_eV_per_formula_unit": {"HSE06": -1.0, "r²SCAN+rVV10": -0.66, "rev-vdW-DF2": -0.53}}, "formation_energy_when_neutral_eV": {"from graphite, F₂ gas and solid Te (P3_121)": {"HSE06": 0.15, "r²SCAN+rVV10": -0.18, "rev-vdW-DF2": -0.23}, "on the two limits": "They are lower bounds, since a guest's own compounds with the host's elements may form first, which can raise them by several eV.", "Mo-rich, with C from graphite and F from F₂ gas": {"HSE06": -0.35, "r²SCAN+rVV10": -0.51, "rev-vdW-DF2": -0.49}, "Te-rich, with C from graphite and F from F₂ gas": {"HSE06": 0.15, "r²SCAN+rVV10": -0.18, "rev-vdW-DF2": -0.23}}, "charge_with_the_Fermi_level_at_mid_gap": {"HSE06": "-1", "screened hybrid": "-1", "r²SCAN+rVV10": "-1", "rev-vdW-DF2": "-1"}, "charges_stable_within_the_gap": {"HSE06": [0, -1], "screened hybrid": [1, 0, -1]}, "charge_transition_levels": [{"transition": "(+1/0)", "from_the_vacuum_eV": {"HSE06": -5.33, "screened hybrid": -5.3, "r²SCAN+rVV10": -5.3, "rev-vdW-DF2": -5.29, "r²SCAN+rVV10 with spin–orbit coupling": -5.24}, "above_the_valence_band_eV": {"HSE06": -0.12, "screened hybrid": 0.1, "r²SCAN+rVV10": -0.23, "rev-vdW-DF2": -0.21, "r²SCAN+rVV10 with spin–orbit coupling": -0.29}, "below_the_conduction_band_eV": {"HSE06": 1.68, "screened hybrid": 1.8, "r²SCAN+rVV10": 1.4, "rev-vdW-DF2": 1.32, "r²SCAN+rVV10 with spin–orbit coupling": 1.33}}, {"transition": "(0/-1)", "from_the_vacuum_eV": {"HSE06": -4.72, "screened hybrid": -4.68, "r²SCAN+rVV10": -4.71, "rev-vdW-DF2": -4.74, "r²SCAN+rVV10 with spin–orbit coupling": -4.66}, "above_the_valence_band_eV": {"HSE06": 0.49, "screened hybrid": 0.72, "r²SCAN+rVV10": 0.37, "rev-vdW-DF2": 0.34, "r²SCAN+rVV10 with spin–orbit coupling": 0.29}, "below_the_conduction_band_eV": {"HSE06": 1.08, "screened hybrid": 1.19, "r²SCAN+rVV10": 0.81, "rev-vdW-DF2": 0.76, "r²SCAN+rVV10 with spin–orbit coupling": 0.75}}], "agreement_of_the_methods": "HSE06, r²SCAN+rVV10 and rev-vdW-DF2 disagree on the sign of the formation energy from the elements, and span 0.38 eV, or 165% of the largest. HSE06, screened hybrid, r²SCAN+rVV10 and rev-vdW-DF2 agree on its charge at mid-gap. From the vacuum, the 4 functionals' (+1/0) levels span 0.04 eV, or 3% of HSE06's gap. From the vacuum, the 4 functionals' (0/-1) levels span 0.06 eV, or 4% of HSE06's gap.", "states": [{"charge": 1, "method": "HSE06", "net_spin_μB": 0, "structure": "One C lies 0.80 Å inwards and 0.08 Å sideways from a site of Te, with 1 F at 1.36 Å and 3 Mo at 2.07 and 2.20 (×2) Å. One F lies 0.56 Å outwards and 0.06 Å sideways from a site of Te, with 1 C at 1.36 Å. Of the host's atoms, these have drawn together: Mo–Mo from 3.51 to 3.12 Å.", "Bader_charges_e": ["C -0.24", "F -0.71"], "one_electron_levels_in_the_gap_eV": {"HSE06": ["0.44: empty, 60% on Mo, 33% on Te, 6% on C"], "r²SCAN+rVV10 with spin–orbit coupling": ["0.08 (×2): empty"]}, "charge_correction_eV": 0.62, "nearest_atoms": ["C 0.00 -0.01 0.91", "F 0.00 0.01 2.27", "Mo 0.00 -1.80 -0.13", "Mo 1.56 1.15 -0.12", "Mo -1.56 1.14 -0.12", "Te 0.00 0.10 -2.07", "Te 3.37 0.10 1.67", "Te -3.38 0.09 1.67", "Te 1.68 -2.89 1.72", "Te -1.69 -2.89 1.72", "Te -1.70 3.02 1.78", "Te 1.69 3.02 1.77", "Mo 3.49 -1.98 -0.05", "Mo 0.00 3.99 -0.09", "Mo -3.50 -1.98 -0.05"]}, {"charge": 0, "method": "HSE06", "net_spin_μB": 1, "structure": "One C lies 0.81 Å inwards and 0.05 Å sideways from a site of Te, with 1 F at 1.37 Å and 3 Mo at 2.09 and 2.18 (×2) Å. One F lies 0.56 Å outwards from a site of Te, with 1 C at 1.37 Å.", "largest_moments_μB": ["Mo 0.38", "Mo 0.37", "Mo -0.10", "Mo -0.10"], "Bader_charges_e": ["C -0.26", "F -0.71"], "one_electron_levels_in_the_gap_eV": {"HSE06": ["0.53: down, empty, 63% on Mo, 28% on Te, 7% on C"], "r²SCAN+rVV10 with spin–orbit coupling": ["0.12: empty"]}, "nearest_atoms": ["C 0.00 -0.01 0.89", "F 0.00 0.01 2.26", "Mo 0.00 -1.83 -0.14", "Mo 1.60 1.04 -0.14", "Mo -1.60 1.04 -0.14", "Te 0.00 0.06 -2.08", "Te 3.38 0.06 1.68", "Te -3.39 0.06 1.68", "Te 1.69 -2.91 1.71", "Te -1.69 -2.91 1.71", "Te -1.70 2.99 1.73", "Te 1.69 2.99 1.73", "Mo 3.50 -2.00 -0.06", "Mo -3.51 -2.00 -0.06", "Mo 0.00 4.05 -0.08"]}, {"charge": -1, "method": "HSE06", "net_spin_μB": 0, "structure": "One C lies 0.80 Å inwards from a site of Te, with 1 F at 1.38 Å and 3 Mo at 2.14 Å. One F lies 0.58 Å outwards from a site of Te, with 1 C at 1.38 Å.", "Bader_charges_e": ["C -0.28", "F -0.71"], "one_electron_levels_in_the_gap_eV": {"HSE06": [], "r²SCAN+rVV10 with spin–orbit coupling": []}, "charge_correction_eV": 0.67, "nearest_atoms": ["C 0.00 0.00 0.88", "F 0.00 0.00 2.26", "Mo 0.00 -1.87 -0.17", "Mo 1.61 0.93 -0.17", "Mo -1.62 0.93 -0.17", "Te 0.00 0.00 -2.13", "Te 3.38 0.00 1.68", "Te -1.69 -2.93 1.68", "Te -3.38 0.00 1.68", "Te -1.70 2.92 1.68", "Te 1.68 -2.93 1.68", "Te 1.69 2.92 1.68", "Mo 3.51 -2.03 -0.08", "Mo 0.00 4.06 -0.08", "Mo -3.52 -2.03 -0.08"]}], "lowest_neutral_shapes_of_the_search": [{"method": "r²SCAN+rVV10, roughly, in the small cell", "above_the_lowest_eV": 0.0, "net_spin_μB": 1, "structure": "One C lies 0.81 Å inwards and 0.07 Å sideways from a site of Te, with 1 F at 1.38 Å and 3 Mo at 2.10, 2.18 and 2.20 Å. One F lies 0.57 Å outwards from a site of Te, with 1 C at 1.38 Å."}, {"method": "r²SCAN+rVV10, roughly, in the small cell", "above_the_lowest_eV": 0.69, "net_spin_μB": 1, "structure": "One C lies 1.42 Å inwards and 0.37 Å sideways from a site of Te, with 3 Mo at 2.00 (×2) and 2.05 Å and 1 Te at 2.34 Å. One F lies 0.38 Å outwards and 0.93 Å sideways from a site of Te, with 1 Mo at 2.07 Å."}, {"method": "r²SCAN+rVV10, roughly, in the small cell", "above_the_lowest_eV": 1.06, "net_spin_μB": 1, "structure": "One C lies 0.08 Å from the sheet's middle plane, bridging two atoms, with 3 Mo at 1.93, 2.03 and 2.32 Å and 1 Te at 2.52 Å. One F lies 0.56 Å inwards and 0.64 Å sideways from a site of Te, with 2 Mo at 2.09 and 2.25 Å. From it, that site's other neighbours are 1 Mo at 3.32 Å. Of the host's atoms, these have drawn together: Mo–Mo from 3.54 to 3.04 Å and Mo–Mo from 3.54 to 3.13 Å."}], "run_times": ["r²SCAN+rVV10 single point in our DFT code (36 atoms): 14 s on 4 vCPUs (AMD EPYC).", "r²SCAN+rVV10 rough relaxations of the search, up to eight in turn, in our DFT code, 16 runs (37 atoms): 102 to 2,702 s each on 4 vCPUs (AMD EPYC 9755).", "relaxations with a learned potential, and not DFT (37 atoms): 3 s on one shared H100.", "r²SCAN+rVV10 single point in our DFT code, 5 runs (108 to 109 atoms): 46 to 251 s each on 16 vCPUs (AMD EPYC, AMD EPYC 9755, Intel Xeon 6975P-C).", "r²SCAN+rVV10 relaxation in our DFT code, 9 runs (109 atoms): 136 to 855 s each on 16 vCPUs (AMD EPYC 9755, Intel Xeon 6975P-C).", "HSE06 single point in our DFT code (108 atoms): 408 s on 16 vCPUs (AMD EPYC).", "HSE06 relaxation in our DFT code, 3 runs (109 atoms): 18 to 33 s each on one H100.", "HSE06 search for a lower electronic state in our DFT code, 3 runs (109 atoms): 89 to 114 s each on one H100.", "r²SCAN+rVV10 search for a lower electronic state in our DFT code, 3 runs (109 atoms): 801 to 1,648 s each on 16 vCPUs (AMD EPYC 9755, Intel Xeon 6975P-C).", "screened hybrid single point in our DFT code (108 atoms): 43 s on one H200.", "screened hybrid single point with a search for a lower electronic state in our DFT code, 3 runs (109 atoms): 69 to 184 s each on one H100.", "rev-vdW-DF2 single point in our DFT code (108 atoms): 52 s on 16 vCPUs (AMD EPYC).", "rev-vdW-DF2 relaxation with a search for a lower electronic state in our DFT code, 3 runs (109 atoms): 202 to 1,145 s each on 16 vCPUs (AMD EPYC 9755, Intel Xeon 6975P-C).", "r²SCAN+rVV10 spin–orbit single point in our DFT code (108 atoms): 17 s on one H100.", "r²SCAN+rVV10 spin–orbit single point with a search for a lower electronic state in our DFT code, 3 runs (109 atoms): 30 to 73 s each on one H100."]}